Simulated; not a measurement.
{"material": "Pm-3m VIr₃(100) on Fm-3m LaSe(100)", "family": "joints between two conductors", "design": {"substrate": "LaSe", "film": "VIr3", "fit": 1}, "method": "One abrupt interface between two stoichiometric slabs in vacuum, at 0 K, with the film strained to the substrate. Each crystal was relaxed beforehand in r²SCAN+rVV10 in VASP. The learned potential PET-MAD ranked its faces and endings, and with D3 chose the arrangement, and but for a ferromagnet set the film's thinning and inner displacements and each slab's far face, which DFT holds as they are. r²SCAN+rVV10 in our DFT code (PAW, 480 eV, dipole correction) relaxed up to 6 Å on each side of the interface, and the same atoms of each slab alone, for up to three pairs of endings. The values are those of the pair with the highest work of separation less what its two cuts cost in the potential.", "check_against_measurements": {"summary": "The works were compared with published values for 30 pairs. The 6 pairs of solid elements, whose values rest on estimated surface energies, were 0.27 J/m² off (root mean square), but the 24 of a metal on a carbide, nitride or boride, mostly measured as liquid drops and then raised by 28% (the median by which the solid metals' calculated surface energies exceed their liquids' measured surface tensions), were 1.3 J/m² too high on average, and their differences hardly beat predicting none (1.15 against 1.26 J/m²). The work functions of 41 faces, nearly all of elements, were 0.31 eV off, and 0.11 eV too low on average. Works between other compounds, and the distance, are unchecked. About a fifth of the library was added after this comparison: most of its magnets, ordered alloys and semimetals, every crystal of over 24 atoms, and those with Pr, Nd or a noble gas.", "properties": {"work of separation": {"bar": "missed, with an error in a change of 1.18 J/m², against a bar of 0.45 and 1.44 for predicting no change", "least_change_taken_as_resolved": "1.45 J/m²"}, "contact potential": {"bar": "missed, with an error in a change of 0.41 eV, against a bar of 0.30 and 0.82 for predicting no change", "least_change_taken_as_resolved": "0.45 eV"}}}, "known_limit": "Where a line on other endings gives only their values, their warnings weren't printed. Such an ending may have a field, charge in its bands, next to no gap or rearranged atoms, as about half of those in a test of junctions did.", "warnings": ["Nothing tests whether the two crystals would react, or whether this interface could be grown. Other faces, endings or oxygen contents can give very different values."], "substrate": {"formula": "LaSe", "space_group": "Fm-3m", "lattice_lengths_A": [6.083, 6.083, 6.083], "face": "(100)", "cells_in_the_ending": 1, "outer_planes_before_relaxing": "LaSe, LaSe at 3.0 Å", "bare_work_function_eV": 2.35}, "film": {"formula": "VIr3", "space_group": "Pm-3m", "lattice_lengths_A": [3.8, 3.8, 3.8], "face": "(100)", "cells_in_the_ending": 1, "outer_planes_before_relaxing": "Ir₂, VIr at 1.9 Å", "bare_work_function_eV": 5.19}, "fit": "5 cells of VIr₃(100) on 4 of LaSe(100), with [02-1] along [011], in 74.0 Å² and 112 atoms; the film is strained by +1.3% and +1.3% in the plane and −0.8% along its normal", "values": {"work_of_separation_J_per_m2": 2.84, "shortest_distance_across_A": 2.69, "contact_potential_eV": 2.84}, "standard_errors": {}, "definitions": {"work_of_separation_J_per_m2": "The energy to part the interface into two relaxed slabs, with the film still strained.", "shortest_distance_across_A": "The shortest distance between an atom of the substrate and one of the film.", "contact_potential_eV": "The film's work function less the substrate's, on the bare faces that join."}, "search": ["the learned potential PET-MAD, with D3's dispersion, relaxed 32 placings of 2 pairs of endings, and has a work of separation of 2.79 J/m² for this one", "LaSe ends, before relaxing and in one cell of its face, in LaSe, LaSe at 3.0 Å", "VIr₃ ends, before relaxing and in one cell of its face, in Ir₂, VIr at 1.9 Å"], "other_endings": ["in the same DFT with VIr₃ ending in VIr, Ir₂ at 1.9 Å, which ranks 0.22 J/m² behind: contact potential +2.84 eV and work of separation 2.61 J/m²"], "bonding": "shortest distance across 2.69 Å (Ir–Se, the film's atom first); contacts within 1.17 times their covalent radii and 0.7 Å of both atoms' shortest: Ir–Se 5.4 per nm² at 2.69–2.71 Å, Ir–La 16.2 per nm² at 2.72–3.23 Å", "structure": {"cell_A": [[8.603, 0.0, 0.0], [0.0, 8.603, 0.0], [0.0, 0.0, 38.4]], "symbols": "La Se La Se La Se La Se La Se La Se La Se La Se La Se La Se La Se La Se La Se La Se La Se La Se V Ir Ir Ir V Ir Ir Ir V Ir Ir Ir V Ir Ir Ir V Ir Ir Ir V Ir Ir Ir V Ir Ir Ir V Ir Ir Ir V Ir Ir Ir V Ir Ir Ir V Ir Ir Ir V Ir Ir Ir V Ir Ir Ir V Ir Ir Ir V Ir Ir Ir V Ir Ir Ir V Ir Ir Ir V Ir Ir Ir V Ir Ir Ir V Ir Ir Ir", "substrate_atoms": 32, "positions_from_the_learned_potential_A": [[2.15, 2.16, 7.03], [8.6, 0.01, 6.74], [8.6, 0.0, 9.89], [2.15, 2.15, 9.94], [2.17, 2.17, 12.92], [0.03, 0.02, 12.98], [0.15, 8.58, 16.2], [2.19, 2.3, 15.91], [2.15, 6.46, 7.03], [8.6, 4.31, 6.74], [8.6, 4.3, 9.89], [2.15, 6.46, 9.94], [2.13, 6.43, 12.92], [8.58, 4.29, 12.98], [8.46, 4.33, 16.19], [2.11, 6.3, 15.91], [6.45, 2.16, 7.03], [4.3, 0.01, 6.74], [4.3, 0.0, 9.89], [6.45, 2.15, 9.94], [6.44, 2.13, 12.93], [4.28, 8.59, 12.98], [4.15, 0.02, 16.2], [6.41, 2.0, 15.92], [6.45, 6.46, 7.03], [4.3, 4.31, 6.74], [4.3, 4.3, 9.89], [6.45, 6.46, 9.94], [6.47, 6.48, 12.93], [4.33, 4.32, 12.98], [4.44, 4.27, 16.19], [6.5, 6.6, 15.92], [8.18, 5.16, 31.54], [7.32, 2.57, 31.66], [0.43, 3.43, 29.81], [6.46, 4.29, 29.81], [8.18, 5.15, 27.81], [7.32, 2.57, 27.9], [0.43, 3.44, 26.0], [6.46, 4.3, 26.0], [8.18, 5.16, 24.12], [7.32, 2.57, 24.12], [0.42, 3.43, 22.25], [6.46, 4.3, 22.28], [8.2, 5.18, 20.25], [7.24, 2.58, 20.39], [0.41, 3.39, 18.65], [6.46, 4.29, 18.6], [1.3, 1.72, 31.54], [0.44, 7.73, 31.66], [2.16, 8.59, 29.81], [8.18, 0.85, 29.81], [1.3, 1.71, 27.81], [0.43, 7.73, 27.9], [2.15, 8.6, 26.0], [8.18, 0.85, 26.0], [1.29, 1.71, 24.12], [0.43, 7.74, 24.12], [2.15, 8.6, 22.23], [8.18, 0.84, 22.24], [1.34, 1.71, 20.36], [0.38, 7.62, 20.32], [2.15, 8.6, 18.66], [8.19, 0.86, 18.69], [4.74, 3.44, 31.54], [3.88, 0.85, 31.66], [5.6, 1.71, 29.81], [3.01, 2.57, 29.81], [4.74, 3.43, 27.81], [3.87, 0.85, 27.9], [5.6, 1.71, 26.0], [3.02, 2.57, 26.0], [4.74, 3.44, 24.12], [3.88, 0.85, 24.12], [5.59, 1.71, 22.29], [3.01, 2.59, 22.27], [4.72, 3.41, 20.25], [3.92, 0.97, 20.32], [5.62, 1.71, 18.44], [2.97, 2.57, 18.44], [6.46, 8.6, 31.54], [5.6, 6.01, 31.66], [7.32, 6.87, 29.81], [4.74, 7.73, 29.81], [6.46, 8.6, 27.81], [5.6, 6.01, 27.9], [7.32, 6.88, 26.0], [4.74, 7.74, 26.0], [6.46, 8.6, 24.12], [5.6, 6.02, 24.12], [7.32, 6.88, 22.29], [4.73, 7.75, 22.24], [6.46, 8.59, 20.33], [5.68, 6.01, 20.39], [7.29, 6.87, 18.43], [4.72, 7.72, 18.69], [3.02, 6.88, 31.54], [2.16, 4.29, 31.66], [3.88, 5.15, 29.81], [1.29, 6.01, 29.81], [3.02, 6.87, 27.81], [2.15, 4.29, 27.9], [3.88, 5.16, 26.0], [1.29, 6.02, 26.0], [3.02, 6.88, 24.12], [2.15, 4.3, 24.12], [3.88, 5.16, 22.25], [1.29, 6.01, 22.27], [2.97, 6.88, 20.36], [2.15, 4.29, 20.35], [3.9, 5.19, 18.65], [1.35, 6.02, 18.44]], "relaxed_positions_A": [[2.15, 2.16, 7.03], [8.6, 0.01, 6.74], [8.6, 0.0, 9.89], [2.15, 2.15, 9.94], [2.16, 2.18, 12.91], [0.02, 0.02, 12.98], [0.15, 8.59, 16.15], [2.18, 2.29, 15.93], [2.15, 6.46, 7.03], [8.6, 4.31, 6.74], [8.6, 4.3, 9.89], [2.15, 6.46, 9.94], [2.14, 6.43, 12.91], [8.58, 4.29, 13.0], [8.46, 4.32, 16.19], [2.12, 6.31, 15.93], [6.45, 2.16, 7.03], [4.3, 0.01, 6.74], [4.3, 0.0, 9.89], [6.45, 2.15, 9.94], [6.44, 2.13, 12.91], [4.28, 8.59, 12.98], [4.15, 0.01, 16.15], [6.41, 2.0, 15.92], [6.45, 6.46, 7.03], [4.3, 4.31, 6.74], [4.3, 4.3, 9.89], [6.45, 6.46, 9.94], [6.47, 6.48, 12.91], [4.32, 4.32, 12.99], [4.44, 4.29, 16.19], [6.49, 6.6, 15.92], [8.18, 5.16, 31.56], [7.32, 2.57, 31.68], [0.43, 3.43, 29.84], [6.46, 4.29, 29.84], [8.18, 5.15, 27.84], [7.32, 2.57, 27.93], [0.43, 3.43, 26.03], [6.46, 4.29, 26.03], [8.18, 5.15, 24.14], [7.32, 2.57, 24.14], [0.43, 3.43, 22.3], [6.46, 4.29, 22.32], [8.2, 5.2, 20.24], [7.25, 2.6, 20.41], [0.42, 3.4, 18.69], [6.46, 4.29, 18.62], [1.3, 1.71, 31.56], [0.44, 7.73, 31.68], [2.15, 8.59, 29.84], [8.18, 0.85, 29.84], [1.3, 1.71, 27.84], [0.43, 7.73, 27.93], [2.15, 8.6, 26.03], [8.18, 0.85, 26.03], [1.29, 1.71, 24.14], [0.43, 7.74, 24.14], [2.15, 8.6, 22.26], [8.19, 0.86, 22.27], [1.34, 1.69, 20.36], [0.38, 7.65, 20.36], [2.15, 8.6, 18.66], [8.2, 0.87, 18.7], [4.74, 3.43, 31.56], [3.88, 0.85, 31.68], [5.6, 1.71, 29.84], [3.01, 2.57, 29.84], [4.74, 3.43, 27.84], [3.87, 0.85, 27.93], [5.6, 1.71, 26.03], [3.01, 2.57, 26.03], [4.73, 3.43, 24.14], [3.87, 0.85, 24.14], [5.6, 1.7, 22.31], [3.01, 2.58, 22.3], [4.71, 3.39, 20.24], [3.93, 0.94, 20.36], [5.61, 1.71, 18.48], [2.97, 2.57, 18.5], [6.46, 8.6, 31.56], [5.6, 6.01, 31.68], [7.32, 6.87, 29.84], [4.73, 7.73, 29.84], [6.46, 8.59, 27.84], [5.59, 6.01, 27.93], [7.32, 6.88, 26.03], [4.73, 7.74, 26.03], [6.46, 8.6, 24.14], [5.6, 6.02, 24.14], [7.31, 6.89, 22.31], [4.72, 7.73, 22.27], [6.45, 8.6, 20.31], [5.66, 5.99, 20.41], [7.3, 6.88, 18.48], [4.71, 7.72, 18.7], [3.02, 6.88, 31.56], [2.16, 4.29, 31.68], [3.88, 5.15, 29.84], [1.29, 6.01, 29.84], [3.02, 6.87, 27.84], [2.15, 4.29, 27.93], [3.87, 5.15, 26.03], [1.29, 6.02, 26.03], [3.01, 6.88, 24.14], [2.15, 4.29, 24.14], [3.88, 5.16, 22.29], [1.29, 6.01, 22.3], [2.96, 6.9, 20.36], [2.15, 4.29, 20.39], [3.88, 5.19, 18.69], [1.33, 6.02, 18.5]], "largest_force_eV_per_A": 0.044}, "run_times": ["structure search with the learned potential PET-MAD and D3 (112 atoms): 201 s on 16 vCPUs (AMD EPYC).", "r²SCAN+rVV10 relaxation of a slab in our DFT code, 5 runs (32 to 112 atoms): 37 to 325 s each on 16 vCPUs (AMD EPYC, Intel Xeon).", "r²SCAN+rVV10 single point of a slab in our DFT code, 5 runs (32 to 112 atoms): 28 to 318 s each on 16 vCPUs (AMD EPYC)."]}